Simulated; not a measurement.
{"material": "amorphous In₆₀Sn₃₅Ga₅ oxide", "nominal_atomic_percent": {"Ga": 1.87, "In": 22.43, "O": 62.62, "Sn": 13.08}, "how_its_cells_were_made": "The learned potential PET-MAD-S 1.6 cooled 6 melts of about 99 atoms (starting temperature 3600 to 3900 K) at 79 to 85 K/ps, with its pressure corrected to DFT's, to 45% of their starting temperature, and then to 300 K in a few ps. VASP, in r²SCAN+rVV10 without spin, then relaxed each glass's atoms and volume at 0 K. Springs kept the hot anions from pairing. So fast a quench leaves more disorder than a real glass has, and the composition may really crystallise or unmix.", "cell": "Number 3 of 6. One cell's values scatter about the glass's.", "atoms_in_the_cell": {"Ga": 2, "In": 22, "O": 62, "Sn": 13}, "structure": {"method": "A learned potential's quench, last relaxed in r²SCAN+rVV10 by our DFT code.", "cubic_cell_side_angstrom": 10.91, "positions_angstrom": {"Ga": [[10.85, 7.22, 2.33], [8.21, 8.3, 6.14]], "In": [[9.38, 3.47, 9.33], [10.2, 2.84, 4.76], [9.52, 4.19, 1.92], [7.46, 5.74, 3.94], [9.61, 0.73, 7.0], [6.26, 5.18, 9.28], [5.96, 10.52, 8.03], [5.76, 8.79, 4.15], [10.75, 6.07, 5.19], [6.97, 3.01, 6.64], [6.34, 9.98, 1.09], [2.5, 3.08, 5.19], [2.49, 9.76, 2.74], [2.55, 7.69, 5.13], [4.75, 7.18, 1.62], [6.52, 2.3, 10.79], [2.06, 5.02, 2.62], [9.28, 6.62, 8.35], [9.8, 0.94, 1.25], [3.74, 2.55, 8.32], [4.88, 5.36, 6.09], [3.32, 5.11, 10.34]], "O": [[7.98, 0.18, 8.32], [4.27, 7.28, 6.25], [6.66, 8.17, 2.17], [3.06, 6.1, 1.15], [4.42, 9.33, 8.86], [5.75, 9.96, 5.98], [0.68, 0.18, 2.56], [0.23, 5.42, 1.7], [8.97, 2.64, 6.44], [6.56, 4.99, 7.26], [5.32, 1.57, 7.13], [1.15, 9.32, 4.65], [2.48, 1.59, 6.67], [4.42, 9.13, 0.82], [7.8, 8.36, 7.96], [10.34, 8.29, 9.03], [8.82, 10.66, 2.86], [0.69, 4.06, 5.89], [9.89, 7.63, 0.69], [4.89, 3.58, 9.95], [4.17, 2.26, 4.17], [2.54, 9.05, 6.85], [8.99, 2.93, 0.37], [9.05, 9.87, 5.72], [7.0, 7.44, 5.04], [10.9, 0.81, 5.21], [3.24, 0.4, 1.46], [9.29, 6.81, 6.34], [0.69, 1.86, 0.39], [7.57, 8.91, 10.65], [5.54, 0.43, 10.15], [3.27, 3.41, 1.75], [6.28, 2.77, 2.07], [1.16, 3.0, 3.42], [9.85, 7.96, 3.68], [2.11, 3.84, 9.24], [9.18, 2.34, 2.96], [5.98, 6.42, 0.06], [10.59, 2.02, 8.56], [10.52, 4.98, 8.47], [7.35, 3.1, 9.0], [1.74, 9.88, 10.23], [8.27, 5.77, 9.92], [8.22, 5.76, 2.01], [6.21, 4.19, 4.83], [9.4, 4.78, 4.17], [3.44, 4.82, 4.27], [7.54, 0.78, 1.0], [1.3, 8.33, 1.62], [10.08, 10.67, 10.42], [3.84, 8.23, 3.45], [2.03, 7.07, 9.54], [2.83, 1.09, 9.45], [1.29, 6.59, 3.82], [5.58, 5.69, 2.85], [6.9, 1.55, 4.95], [4.31, 6.08, 8.71], [3.36, 4.11, 6.91], [3.23, 10.77, 4.64], [1.49, 6.53, 6.72], [0.43, 10.61, 7.73], [5.86, 10.75, 3.21]], "Sn": [[7.39, 1.28, 3.04], [5.02, 0.72, 5.1], [10.24, 9.97, 4.05], [0.73, 8.2, 10.59], [4.92, 3.83, 3.13], [3.38, 7.76, 8.11], [1.95, 1.83, 1.94], [8.82, 9.57, 9.3], [1.73, 10.73, 6.12], [0.82, 0.71, 9.51], [7.83, 7.08, 0.61], [1.42, 4.78, 7.65], [3.69, 10.47, 10.45]]}}, "density": {"method": "The volume that VASP's r²SCAN+rVV10 gave after the learned potential's quench.", "known_error": "It was 4% from the measured density (root mean square) in 45 oxide glasses and dense films.", "g_per_cm3": 6.65}, "thermal_conductivity": {"method": "Calculated by the harmonic theory of Allen and Feldman, in r²SCAN+rVV10 without spin, by our plane-wave PAW DFT code. That relaxed the cell's atoms again at its volume, to 0.003 eV/Å, and found its force constants by perturbation theory, at 500 eV and Γ. They were interpolated to 4×4×4 wavevectors, with the long-ranged forces of the Born charges. A mode's diffusivity sums its couplings to the others by the heat flux, and we gave that sum's delta function a Gaussian's standard deviation of 1 meV, which is four spacings of the lower half of the modes. The modes have Bose–Einstein statistics, and the structure is frozen at every temperature. Anharmonicity, the long free paths of sound waves, any electrons' heat and a film's interfaces are left out.", "known_error": "It usually reads low, and it failed its check on films. For about 55 bulk oxide glasses at room temperature, it gave a median 0.8 of the measured value, and 0.65 to 1.1 for eight in ten. About a quarter of those were measured as diffusivities, which we multiplied by our own heat capacities. For 19 oxide and nitride films the median was 0.8 too, but that range was 0.5 to 1.6, and it predicted the changes between one laboratory's films no better than assuming none. In–Zn and In–Ga–Zn oxides read 0.45 to 0.75, and no oxide of Hf or Zr could be checked. Other temperatures are nearly unchecked, and the cold values can be much lower still, as Si₃N₄'s was at 100 K.", "at_300_k_w_per_m_k": 0.756, "along_x_y_and_z_at_300_k_w_per_m_k": [0.753, 0.754, 0.762], "by_temperature_w_per_m_k": {"100 K": 0.43, "150 K": 0.562, "200 K": 0.652, "250 K": 0.714, "300 K": 0.756, "400 K": 0.808, "500 K": 0.836, "600 K": 0.852}}, "dielectric_response": {"method": "Perturbation theory in r²SCAN+rVV10 by our DFT code, on a shifted 2×2×2 mesh, with the ions' part from the harmonic modes at Γ. One soft mode can dominate that part in a cell.", "known_error": "These weren't themselves checked against measurements. In 356 oxide cells both constants were a median 2% above those of a method in VASP, whose static constant erred by about 25% against measured oxides. That one was 1.6 to 1.8 times too high for five of nine films with much La or Zr, and only 0.4 to 0.6 of the four highest measured constants, those of Nb₂O₅, SrTa₂O₆, LaLuO₃ and a bismuth borate.", "electronic_dielectric_constant": 4.32, "static_dielectric_constant": 15.4, "mean_born_charges_e": {"Ga": 2.96, "In": 3.31, "O": -2.11, "Sn": 4.02}}, "run_times": ["r²SCAN+rVV10 relaxation, perturbation theory with a field and Allen–Feldman sums in our DFT code (99 atoms): 713 s on 16 vCPUs (AMD EPYC)."]}